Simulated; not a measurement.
{"formula": "SrMnSn", "space_group": "P4/nmm", "property": "magnetic ordering temperature, exchange couplings and magnons", "method": {"name": "r²SCAN linear response, with a classical Monte Carlo", "program": "The DFT code and UppASD 6.0.2"}, "notes": ["The spins are turned slightly, with all the electrons free to relax, and the energy is mapped on E = −Σ J e·e over pairs of unit vectors, so a positive J favours parallel spins.", "The magnons are from linear spin-wave theory without anisotropy.", "The Curie–Weiss temperature is much rougher than an ordering temperature, and can have the wrong sign where couplings compete.", "A coupling's neighbours are the number of such pairs that an atom of its first site has, on average.", "With the same couplings, quantum spins S would have mean-field and Curie–Weiss temperatures (S + 1)/S times as large as these classical ones.", "The values leave out spin–orbit coupling.", "The remaining notes are on the crystal's structure and ground state.", "The ground state's two gaps alone don't show whether spin–orbit coupling has inverted the bands.", "r²SCAN can choose the wrong magnetic order, or give one to a crystal that really has none."], "caution": "Some of these results are doubtful; see the notes after them.", "values": {"neel_temperature_K": 198, "mean_field_temperature_K": 549, "curie_weiss_temperature_K": -1040, "model_keeps_the_order": true, "magnon_bandwidth_meV": 63, "fastest_magnon_speed_km_per_s": 18, "slowest_magnon_speed_km_per_s": 8.9, "mean_spins_with_what_they_induce_μB": {"Mn": 4.65}, "chief_couplings": [{"pair": "Mn–Mn", "distance_Å": 3.31, "neighbours": 4, "spins": "opposed", "J_meV": -52.1}, {"pair": "Mn–Mn", "distance_Å": 4.68, "neighbours": 4, "spins": "parallel", "J_meV": -16.2}, {"pair": "Mn–Mn", "distance_Å": 7.39, "neighbours": 8, "spins": "opposed", "J_meV": 0.8}, {"pair": "Mn–Mn", "distance_Å": 10.15, "neighbours": 8, "spins": "opposed", "J_meV": -0.7}]}, "structure": {"origin_choice": 2, "cell": {"a": 4.675, "c": 7.704}, "sites": [["Sr", "2c", 0.25, 0.25, 0.3255], ["Mn", "2a", 0.75, 0.25, 0], ["Sn", "2c", 0.25, 0.25, 0.7891]], "relaxed_in": "r²SCAN", "starting_structure": "a measured one from the Crystallography Open Database"}, "ground_state": {"method": "r²SCAN", "program": "dft", "energy_above_hull_meV_per_atom": 0, "magnetic_order": "antiferromagnetic"}, "notes_on_the_results": {"notes": ["In this calculation it is an insulator, with a gap of 0.11 eV. That is judged on a k-mesh, between whose points so narrow a gap may close.", "All of one atom's couplings add up to: Mn +142 meV. In such a sum each counts as positive where it favours this order. The model fades them out between 7 and 14 Å, and each sum is of the faded ones, though the chief couplings are given whole. In the model, parallel spins lie 206 meV per spin above this order, with the structure held.", "In the model this order is stable against every small turn, so no spiral, canting or other order lies lower.", "Couplings that oppose this order cancel 34% of those that favour it. The Monte Carlo's figure is sensitive to errors in that share.", "The response is on a k-mesh of 147 points, with a smearing of 0.05 eV. The DFT code warned that this smearing is too wide for a gap on that mesh, so the couplings may be far from those at 0 K.", "For Cr, Mn, Fe and Ni, r²SCAN's couplings are usually too strong (judging by Alaei et al., arXiv:2504.15764). Classical spins order too low, which partly hides that in the temperature.", "The remaining notes are on the crystal's structure and ground state.", "Calculated moments can open a gap as narrow as this crystal's in one that is really a metal, as r²SCAN's do in TaSe₂, though a real gap may also be wider."]}, "run_times": {"this_property": ["r²SCAN single point (12 atoms, 50 k-points, spin-polarised, light settings): 12 s on 4 vCPUs (AMD EPYC).", "r²SCAN single point with exchange couplings (12 atoms, 147 k-points, spin-polarised): 9.5 min on 16 vCPUs (Intel Xeon).", "UppASD, classical Heisenberg Monte Carlo temperature scan with the model's ground state and spin waves (4 spins and 260 couplings per cell, supercells of some thousands of spins): 3.7 min on 2 vCPUs (AMD EPYC).", "Together these used 2.7 vCPU-hours."]}}